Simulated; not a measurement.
{"formula": "InPuSn2Cl8", "space_group": "P-1", "property": "Mössbauer parameters", "of": {"nucleus": "119Sn"}, "method": {"name": "r²SCAN", "program": "dft", "known_error": "In our tests its isomer shifts missed 27 measured ones by 0.12 mm/s on average, and its splittings were typically a quarter off, and too large for tin(II)."}, "notes": ["The parameters are for atoms at rest. Velocities are for the γ ray of 23.87 keV. They are calculated without the U, on the structure and in the magnetic order that r²SCAN+U gave. The splitting has the sign of eQVzz, for the excited level's tabulated quadrupole moment Q of −132 mb (Stone, IAEA, INDC(NDS)-0833, 2021).", "The hyperfine field rests on the calculated magnetic order, leaves out its orbital and dipolar parts, and isn't given as a value. At Sb in Pd₂MnSb it was 15% too large (Phys. Rev. C 13, OSTI 7362589).", "The isomer shift is against CaSnO₃ or SnO₂, from the density at the nucleus by a straight line that is fitted to the measured shifts of 27 sites. How well it ranks similar crystals hasn't been tested.", "Spin–orbit coupling is left out, which can move the gradients at and beside In, Pu and Sn. In our tests it moved some heavy elements' by next to nothing, and Bi's in Bi₂Se₃ by over half.", "The gradients are those of the magnetic state, whose order, uneven filling of the orbitals or slight distortion can give a site a gradient or an asymmetry that the structure's symmetry forbids.", "The remaining notes are on the crystal's structure and ground state.", "r²SCAN+U can choose the wrong magnetic order, or give one to a crystal that really has none."], "caution": "The crystal's structure or ground state is in some doubt; see the notes after the results.", "structure": {"cell": {"a": 6.196, "b": 6.773, "c": 9.24, "alpha": 85.88, "beta": 87.06, "gamma": 89.41}, "sites": [["In", "1a", 0, 0, 0], ["Pu", "1b", 0, 0, 0.5], ["Sn", "2i", 0.5147, 0.4988, 0.2462], ["Cl", "2i", 0.2196, 0.8248, 0.2812], ["Cl", "2i", 0.2631, 0.8688, 0.7161], ["Cl", "2i", 0.2568, 0.3375, 0.4612], ["Cl", "2i", 0.267, 0.3675, 0.068]], "relaxed_in": "r²SCAN+U (U = 1 eV on Pu)", "starting_structure": "a calculated one from the Alexandria database"}, "values": {"sites": {"Sn": {"isomer_shift_mm_per_s": 3.95, "quadrupole_splitting_mm_per_s": 1.26, "Vzz_1e21_V_per_m2": -15.0, "asymmetry": 0.27, "Vzz_axis": "at 19° to its shortest bond (to Cl)", "contact_hyperfine_field_T": null}}}, "ground_state": {"method": "r²SCAN+U", "program": "dft", "energy_above_hull_meV_per_atom": 57, "magnetic_order": "ferromagnetic", "kind_of_order_is_decided_in_this_method": false}, "notes_on_the_results": {"notes": ["At Sn the calculation gives a contact hyperfine field of −2.8 T, counted as positive along the crystal's net spin moment.", "By Löwdin's projections, Sn's valence shell holds 1.89 s and 1.34 p electrons, of which the p orbital along the axis of Vzz holds 0.52 electrons, and the two across it 0.41 each on average. These counts move charge from anions to cations, so they compare only between sites with like neighbours, and to about 0.03 electron. In our tests an imbalance of under 0.2 electron followed the gradient poorly. In a few test crystals an s electron was worth about +3.6 mm/s of shift, and a p electron −0.4.", "The remaining notes are on the crystal's structure and ground state.", "The ground state's moments on plutonium are the spins alone, without the orbital moments that spin–orbit coupling brings. The real moments on plutonium, and their order, may be quite different, or they may vanish.", "The magnetic order is undecided, since the lowest states are too close to rank with confidence.", "The gap depends on the order: in r²SCAN+U and on the same k-points, another state, with opposed spins and no net moment, has a gap that is 0.08 eV wider.", "The electrons with a U may settle in several states, and this is the lowest that a search found in this cell."]}, "run_times": {"this_property": ["r²SCAN single point (12 atoms, 24 k-points, spin-polarised): 95 s on 4 vCPUs (Intel Xeon).", "r²SCAN single point, 2 runs (12 atoms, 96 k-points, spin-polarised): 72 to 77 s each on 16 vCPUs (Intel Xeon).", "r²SCAN single point with electric field gradients (12 atoms, 96 k-points, spin-polarised): 39 s on 16 vCPUs (Intel Xeon).", "Together these used 56 vCPU-minutes."]}}